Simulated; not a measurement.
{"formula": "K2NiTiSe4", "space_group": "C2/c", "property": "orbital make-up of the electronic states", "method": {"name": "r²SCAN+rVV10, with Löwdin's projections of the states", "program": "our DFT code", "known_error": "In our tests on 61 crystals, our DFT code and VASP agreed within 0.05 eV on a centre and 1 point on a share nine times in ten, but another choice of orbitals often changes a share by 10 to 60% of itself, and typically moves a centre by 0.1 eV, or by 0.3 for an early metal's d and 0.7 for a metal's p."}, "notes": ["Our DFT code projects the states on free atoms' orbitals, made orthogonal by Löwdin's method, and our own script averages over energy, so counts and shares are approximate.", "A shell's centre is the mean energy of the middle 80% of its filled states, over all its element's atoms, and its marks are the means around their 10% and 90% points. Its count includes its share of the bonds, so a formally empty shell has one too.", "Energies are from the valence-band top, and states are counted down to −12 eV, or −17 for K 3p, Ti 3d and Se 4p. A shell may have gaps between its marks, so its centre is a mean and needn't be a level. Weight in a distant band can pull a mark far out, and the centre too.", "The shares of the highest filled and the lowest empty state are means over any states that are degenerate with them. Those within 0.3 eV can differ, since a flatter band nearby can outweigh that state.", "The rest of the states lies in shells that aren't named, such as most elements' outer s, or in no orbital, as between the atoms. Most metals' empty p shells aren't projected on, so their neighbours' counts and shares take in part of that weight.", "These states are calculated without spin–orbit coupling, which would split Se 4p.", "The remaining notes are on the crystal's structure and ground state.", "r²SCAN's large moments can open a gap in a chalcogenide or pnictide of Fe, Co or Ni that is really a metal, as FeSe is, though a real gap may also be over twice as wide.", "r²SCAN+rVV10 can choose the wrong magnetic order, or give one to a crystal that really has none."], "values": {"filled_shells": {"K 3p": {"electrons_per_atom": 6.0, "centre_eV": -13.57, "lower_mark_eV": -13.7, "upper_mark_eV": -13.5}, "Ni 3d": {"electrons_per_atom": 8.5, "centre_eV": -2.36, "lower_mark_eV": -3.9, "upper_mark_eV": -0.5}, "Ti 3d": {"electrons_per_atom": 2.8, "centre_eV": -1.81, "lower_mark_eV": null, "upper_mark_eV": -0.6}, "Se 4p": {"electrons_per_atom": 4.8, "centre_eV": -1.99, "lower_mark_eV": -3.6, "upper_mark_eV": -0.4}}, "shares_within_0.3_eV_of_the_valence_band_top_percent": {"Se 4p": 68, "Ni 3d": 24, "Ti 3d": 6, "the rest": 3}, "shares_within_0.3_eV_of_the_conduction_band_bottom_percent": {"Ni 3d": 56, "Se 4p": 32, "Ti 3d": 8, "the rest": 4}, "shares_of_the_highest_filled_state_percent": {"Se 4p": 89, "Ti 3d": 5, "Ni 3d": 4, "the rest": 2}, "shares_of_the_lowest_empty_state_percent": {"Ni 3d": 58, "Se 4p": 30, "Ti 3d": 8, "the rest": 4}}, "structure": {"cell": {"a": 5.774, "b": 23.726, "c": 7.18, "beta": 113.2}, "sites": [["K", "4e", 0, 0.0535, 0.25], ["K", "4e", 0, 0.6945, 0.25], ["Ni", "4e", 0, 0.3694, 0.25], ["Ti", "4e", 0, 0.8753, 0.25], ["Se", "8f", 0.1389, 0.1813, 0.5409], ["Se", "8f", 0.1439, 0.43, 0.0508]], "relaxed_in": "r²SCAN+rVV10", "starting_structure": "a calculated one from the Alexandria database"}, "ground_state": {"method": "r²SCAN+rVV10", "program": "our DFT code", "energy_above_hull_meV_per_atom": 38, "magnetic_order": "antiferromagnetic"}, "notes_on_the_results": {"notes": ["Part of Ti 3d lies far down, among the s bands, which pull its lower mark down to −5.8 eV, so that isn't given as a value.", "The highest energy at which K 3p holds most of the states is −13.49 eV, and the next band begins 0.60 eV above that.", "The remaining notes are on the crystal's structure and ground state.", "The crystal's relaxation began in space group Fddd with 16 atoms in the primitive cell, and didn't keep that symmetry."]}, "run_times": {"this_property": ["Our DFT code, r²SCAN+rVV10 single point with density of states (32 atoms, 45 k-points, 240-point k-mesh for the density of states, spin-polarised): 7.3 min on 16 vCPUs (Intel Xeon)."]}}